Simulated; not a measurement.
{"formula": "BaVO2(AsO4)", "space_group": "P2_1/c", "property": "surface energy and band edges", "of": {"face": "(0 1 0)", "termination": "O, with Ba at 0.33 Å beneath it as cut"}, "method": {"name": "r²SCAN on a slab, with HSE06 for the band edges that are marked so", "program": "dft", "known_error": "In our tests on ten faces, ionisation energies were on average 0.4 eV off in HSE06 and 0.8 in r²SCAN, and up to 1.1 and 1.7 too low (MgO), and seven faces' affinities 0.3 and 0.4 eV off on average, and up to 0.9 and 1.2; the surface energy is untested."}, "notes": ["The band edges are the crystal's own, and leave out the face's states in the gap.", "The cut breaks 15.6 Ba–O (2.73 to 3.16 Å) and 3.9 V–O (2.17 Å) bonds per nm², for the two new faces together.", "The slab is bare and stoichiometric. A learned potential (PET-OMat) chose its cut and starting positions, from which r²SCAN relaxed it, with its middle held. A reconstruction may have been missed.", "The remaining notes are on the crystal's structure and ground state.", "In our tests on thirteen oxides of pentavalent V, the gap in r²SCAN was from 13% narrower than the measured one to 30% wider, and more often wider."], "values": {"surface_energy_J_per_m2": 0.57, "ionisation_energy_eV": 6.89, "electron_affinity_eV": 3.86, "ionisation_energy_hse06_eV": 7.69, "electron_affinity_hse06_eV": 3.41, "gap_at_face_eV": 2.64, "filled_surface_states_above_valence_top_eV": 0.39, "tensile_surface_stress_averaged_over_directions_N_per_m": 0.5, "outer_atoms_move_out_from_slab_middle_A": {"O": -0.23}}, "structure": {"cell": {"a": 5.743, "b": 10.223, "c": 8.913, "beta": 90.78}, "sites": [["Ba", "4e", 0.1443, 0.1947, 0.0869], ["V", "4e", 0.3465, 0.5908, 0.0862], ["As", "4e", 0.3461, 0.6148, 0.7198], ["O", "4e", 0.1037, 0.6381, 0.1602], ["O", "4e", 0.1063, 0.5786, 0.6229], ["O", "4e", 0.2857, 0.6761, 0.8941], ["O", "4e", 0.3092, 0.0621, 0.5225], ["O", "4e", 0.4759, 0.2273, 0.8586], ["O", "4e", 0.4876, 0.0326, 0.2345]], "relaxed_in": "r²SCAN", "starting_structure": "a calculated one from the Materials Project", "slab": {"atoms": 108, "thickness_A": 30.7, "surface_cell": {"a": 5.74, "b": 8.91, "gamma": 90.8}}}, "ground_state": {"method": "r²SCAN", "program": "dft", "energy_above_hull_meV_per_atom": 0, "magnetic_order": "none"}, "run_times": {"this_property": ["The learned potential PET-OMat, first guess at the structure, which DFT may not use (36 atoms): 13 s on 4 vCPUs (AMD EPYC).", "The learned potential PET-OMat, screening and relaxations of candidate slabs, 5 runs: from 1.8 min (at most 128 atoms, 1 face) to 15 min (at most 128 atoms, 13 faces) on 16 vCPUs (AMD EPYC), summing to 28 min.", "r²SCAN relaxation in a fixed cell, 6 runs (6 k-points, cell with vacuum): from 53 s to 2.0 min (both of those: 108 atoms, 7 steps) on 16 vCPUs, summing to 8.1 min.", "r²SCAN single point, 11 runs: from 15 s (36 atoms, 32 k-points) to 2.6 min (108 atoms, 12 k-points, cell with vacuum) on 16 vCPUs (Intel Xeon), summing to 9.7 min.", "r²SCAN single point (36 atoms, 24 k-points): 41 s on 4 vCPUs (Intel Xeon).", "r²SCAN single point with band energies, 3 runs (108 atoms, cell with vacuum): from 2.3 min to 3.6 min (both of those: 8 k-points, bands at 22 k-points) on 16 vCPUs (Intel Xeon), summing to 9.2 min.", "r²SCAN single point with band energies, 2 runs (36 atoms, 12 k-points, bands at 1 k-point): 32 to 35 s each on 4 vCPUs (Intel Xeon).", "HSE06 single point with band energies (36 atoms, 12 k-points, bands at 3 k-points): 71 s on 16 vCPUs (Intel Xeon).", "HSE06 single point, 3 runs (72 atoms, cell with vacuum): from 2.4 min (6 k-points) to 2.8 min (3 k-points) on 16 vCPUs (Intel Xeon), summing to 7.8 min.", "Together these used 17 vCPU-hours.", "These runs were for 3 cuts of its faces together."]}}